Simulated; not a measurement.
{"formula": "Na2Si2S5", "space_group": "Cmcm", "property": "lattice thermal conductivity", "of": {"temperature_K": 600}, "method": {"name": "the phonons' Boltzmann equation with three-phonon, four-phonon and isotope scattering, and wave-like tunnelling between branches, on forces from r²SCAN", "program": "The DFT code, phono3py 4.13 and FourPhonon 1.3, with our own scripts for the force constants", "known_error": "In our tests near 300 K, some in PBEsol, crystals that were too anharmonic for this method or had imaginary modes came out at 0.3 to 4 times the measured value."}, "notes": ["An element's sites are numbered in the order in which the structure lists them.", "Wavevectors q are in the reciprocal axes of the conventional cell.", "The remaining notes are on the crystal's structure and ground state.", "The gap in r²SCAN is typically 20 to 30% too narrow, by our tests."], "caution": "Some of these results are doubtful; see the notes after them.", "structure": {"cell": {"a": 12.756, "b": 12.696, "c": 10.43}, "sites": [["Na", "8e", 0.1515, 0, 0], ["Na", "8g", 0.1616, 0.2554, 0.25], ["Si", "8f", 0, 0.2534, 0.5842], ["Si", "8g", 0.1352, 0.5519, 0.25], ["S", "4c", 0, 0.4526, 0.25], ["S", "4c", 0, 0.8453, 0.25], ["S", "8f", 0, 0.1593, 0.0768], ["S", "8g", 0.2331, 0.9599, 0.25], ["S", "16h", 0.1396, 0.3494, 0.5819]], "relaxed_in": "r²SCAN", "starting_structure": "a measured one from the Crystallography Open Database"}, "values": {"conductivity_W_per_m_K": null}, "ground_state": {"method": "r²SCAN", "program": "dft", "energy_above_hull_meV_per_atom": 0, "magnetic_order": "none"}, "notes_on_the_results": {"notes": ["The conductivity isn't settled, since at 600 K the calculated widths of its phonons are on average 19.1% of their frequencies, counting none as over 100%, and we trust this perturbation theory only up to 8%. Without four-phonon scattering, whose calculated rates are unsure once they are so high, the mean width would be 9.3%. The fitted force constants give no imaginary phonon.", "The solution itself came to 0.46 W/(m K), as a mean over directions. That and the figures below may be far off, and count as no values. In our tests, crystals that were too anharmonic mostly came out at 0.4 to 0.9 times their measured conductivities, but CuI at 4 times. The force constants were fitted to the forces in 40 randomly displaced supercells, with Born charges found by perturbation theory with r²SCAN.", "By direction, the solution came to 0.40 W/(m K) along a, 0.43 along b and 0.55 along c.", "The heat capacity is 1.69 MJ/(m³ K). In displacements as large as classical thermal motion's, the cubic forces are 26% of the harmonic ones. The strongest bonds set that figure, which says little of a loosely held atom. Over all the modes, most of which carry little heat, the phonons' widths are on average 19.1% of their frequencies, and would be 9.3% without four-phonon scattering. Four-phonon collisions make 33% of the scattering of those that carry the heat.", "Half of the heat is carried by phonons below 29 cm⁻¹, and nine tenths below 190, in a spectrum that reaches 630 and whose widest gap runs from 270 to 369. Half is carried by free paths of over 4.0 nm, in modes that hold 0.49% of the heat capacity. Half is carried by phonons that are faster than 1.9 km/s, and half by those that live longer than 2.2 ps. These medians follow whichever modes still carry the heat, so more scattering can raise them.", "By frequency, in steps of 100 cm⁻¹ from zero, the shares of the heat are 84, 6, 3, 0, 0 and 5%, with 1% above 600. By branch, counted from the lowest at each wavevector, the first 6 carry 19, 37, 14, 3, 2 and 1%, and the other 102 together 23%.", "These are the 8 modes with the largest shares of the heat on this mesh of 90 wavevectors, each with its number of equivalent wavevectors, its frequency, speed and lifetime, and their joint share: branch 2 at q = (0, 0, 1/5), ×2, 12 cm⁻¹, 1.9 km/s, 30 ps, 11.3%; branch 3 at q = (0, 0, 1/5), ×2, 28 cm⁻¹, 3.9 km/s, 4.5 ps, 7.2%; branch 2 at q = (1/3, 1/3, 1/5), ×8, 29 cm⁻¹, 2.3 km/s, 2.3 ps, 5.6%; branch 2 at q = (1/3, 0, 0), ×2, 20 cm⁻¹, 2.5 km/s, 4.0 ps, 4.0%; branch 2 at q = (0, 1/3, 1/5), ×4, 25 cm⁻¹, 2.1 km/s, 3.5 ps, 3.9%; branch 1 at q = (1/3, 0, 1/5), ×4, 22 cm⁻¹, 2.1 km/s, 2.9 ps, 3.4%; branch 2 at q = (0, 0, 2/5), ×2, 24 cm⁻¹, 1.9 km/s, 9.2 ps, 2.9%; branch 2 at q = (0, 1/3, 0), ×2, 20 cm⁻¹, 2.5 km/s, 2.6 ps, 2.6%. The modes nearest Γ also stand for the longer waves that the mesh misses, so their shares, and those of the lowest frequencies, depend on the mesh. The four-phonon rates are sampled at random, so the lifetime and share of a mode that is scattered mostly that way can be far off.", "It would be 21% higher without four-phonon scattering, the same with one isotope of each element, and the same by relaxation times, which treat every collision as resisting the flow. Tunnelling between modes gives 69% of it, or 0.32 W/(m K), which is left out of the shares of the heat above. Our own correction for the longest sound waves, which phono3py's mesh samples poorly, gives 5% of the conductivity. In grains of 100 nm, whose walls scatter every phonon, it is 0.45 W/(m K), or 98% as much. That includes 0.32 W/(m K) of tunnelling, which was calculated again with the walls' scattering added to the modes' widths. Of the heat in those grains, tunnelling aside, half is carried below 29 cm⁻¹ and nine tenths below 205, and the lowest three branches carry 68%. With tunnelling, the conductivity within such a grain is 0.40 W/(m K) along a, 0.43 along b and 0.52 along c. Tunnelling isn't calculated again for the mean values without four-phonon scattering and with one isotope of each element, but is held at 0.32 W/(m K).", "By the fitted force constants, the lowest optical mode at Γ is 27 cm⁻¹, with 62% of its kinetic energy on S (23% on S4 and 17% on S3), 24% on Na (17% on Na2) and 14% on Si; and the lowest mode of the waves that double the cell, at the zone-boundary point q = (1, 0, 0), is 17 cm⁻¹, moving the atoms mostly along c, with 55% of its kinetic energy on S (21% on S5 and 19% on S3), 26% on Na (17% on Na2) and 19% on Si (15% on Si1). Under 40 cm⁻¹ the fit can be off by tens of cm⁻¹, and can hide a weak instability. A mode can be low because its atoms are heavy, so these shares needn't show which atom is held most loosely.", "At 600 K its phonons are strongly damped. Heat then also shifts their frequencies, which is left out, and can change the value by a third or more.", "In its harmonic spectrum, by frozen waves, a mode at Γ or on the zone's boundary is too soft, beside the calculation's noise, to be sure of its frequency or that it's real."]}, "run_times": {"this_property": ["Drawing of randomly displaced supercells: 2 s on 4 vCPUs (AMD EPYC).", "r²SCAN single point, 44 runs: from 13 s (108 atoms, 4 k-points) to 84 s (180 atoms, 2×2×2 k-mesh) on 16 vCPUs (AMD EPYC), summing to 20 min.", "r²SCAN DFPT permittivity and Born charges with their ground state (36 atoms, 16 k-points, further k-points of its own for the field's response): 59 s on 16 vCPUs (AMD EPYC).", "phono3py and FourPhonon, phonon Boltzmann transport with three-phonon scattering and randomly sampled four-phonon processes, after a fit of force constants to given forces (36 atoms, 90 three-phonon q-points): 4.4 min on 16 vCPUs (AMD EPYC).", "Together these used 6.7 vCPU-hours."]}}